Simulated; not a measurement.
{"material": "YC₂ on SiGe(110)", "family": "metallic compounds on silicon and germanium", "design": {"semiconductor": "SiGe", "face": "(110)", "contact": "YC2"}, "name": "YC₂ on SiGe(110)", "semiconductor": "SiGe", "semiconductor_face": "(110)", "contact": "YC2", "contact_structure": "relaxed from COD 1532420", "contact_space_group": "I4/mmm", "spin": "none, so any magnetic order is left out", "terminating_element": null, "segregated_element": null, "method": "Periodic cells of alternating semiconductor and contact, each with two interfaces and its own orientation of the contact, which takes the strain. The learned potential PET-MAD chose each cell's endings and arrangement. Our DFT code then relaxed all but the semiconductor's middle in r²SCAN (PAW, 480 eV). A barrier joins r²SCAN's Fermi level to the bulk's HSE06 band edges through the electrostatic potential in that middle, with spin–orbit coupling in the valence edge. It and the interface energy are means of the cell's two interfaces. The interface energy is against the bulk semiconductor and the strained contact, whose strain energy is the learned potential's, at the chemical potentials given, which are in the middle of any range that is left free, and against the pure element for any added atoms. That with no reservoir has each cell at the potentials that favour it least, of those that the two crystals allow. A relaxation has settled once its forces are under 0.12 eV/Å and the next step promises under 0.03 eV, or once they are under 0.35 eV/Å and two steps have gained under 0.03 eV.", "check_against_measurements": {"summary": "This method failed its comparison with measurements on such contacts. Against published barriers of 12 compound contacts on Si and Ge, half of them sputtered nitrides and most with one reading, it was 0.30 eV off (root mean square). The difference between two contacts was 0.36 eV off, which is worse than the 0.26 eV of predicting none, and had the right sign in only 7 of 18 pairs that differ by 0.2 eV or more. Three of the nitrides, including the worst miss, had an amorphous layer at the interface, which the calculation lacks, but it fails without them too. SiGe and interface energies are unchecked. So these values are this method's, and aren't known to be a real contact's.", "properties": {}}, "notes": ["every interface is clean and at 0 K; the search lets the outer 3 to 4 Å of each crystal mix, which for a reactive metal can take up most or all of the contact, as that may be only 11 Å thick", "the search is short and can miss the lowest arrangement, and the barriers have no image lowering or band bending", "the k-mesh is shifted to leave out the zone's centre, so states at a band's very edge aren't sampled; a negative barrier means that the Fermi level lies in the band, and its size is rough", "VASP supplied the band edges' small steps from the k-mesh to the true extrema, and the spin–orbit shift", "SiGe is an ordered crystal, which stands for the alloy with equal parts"], "caution": "Some of these results are doubtful; see the notes after them.", "electron_barrier_eV": 0.7, "hole_barrier_eV": 0.33, "hse06_band_gap_eV": 1.03, "interface_energy_J_per_m2": 0.01, "interface_energy_with_no_reservoir_J_per_m2": 0.53, "values_are": "means over the cells", "cells_without_a_result": 0, "barrier_standard_error_eV": 0.2, "barrier_standard_error_is": "from these cells' scatter", "chemical_potentials_against_the_elements_eV": {"Si": 0.01, "Ge": 0.01, "Y": -0.68, "C": -0.33}, "cells": [{"contact_face": "(101)", "contact_strains_percent": [3.8, -1.0], "area_angstrom2": 108.7, "formula": "C64Ge66Si64Y40", "electron_barrier_eV": 0.91, "hole_barrier_eV": 0.13, "interface_energy_J_per_m2": 0.11, "k_mesh": [4, 2, 1], "largest_force_eV_per_angstrom": 0.104, "relaxation_settled": true, "thickest_mixed_layer_angstrom": 0.0, "contact_atoms": 104, "contact_atoms_over_3.6_angstrom_from_the_semiconductors": 82, "structure_from_the_learned_potential": {"lattice_angstrom": [[3.921, 5.545, 0.0], [-11.762, 11.089, 0.0], [-3.942, 6.708, 40.564]], "species": ["Y", "Y", "Y", "Y", "Y", "Y", "Y", "Y", "C", "C", "C", "C", "C", "C", "C", "C", "C", "C", "C", "C", "C", "C", "C", "C", "Y", "Y", "Y", "Y", "Y", "Y", "Y", "Y", "Si", "Ge", "Si", "Si", "Ge", "Ge", "Si", "Ge", "Ge", "Si", "Ge", "Ge", "Si", "Si", "Si", "Ge", "Ge", "Si", "Si", "Ge", "Si", "Si", "Si", "Si", "Ge", "Ge", "Ge", "Ge", "Si", "Ge", "Si", "Si", "Si", "Si", "Si", "Ge", "Ge", "Ge", "Ge", "Ge", "Si", "Si", "Si", "Si", "Si", "Ge", "Ge", "Ge", "Ge", "Ge", "Si", "Si", "Si", "Si", "Si", "Ge", "Ge", "Ge", "Ge", "Ge", "Si", "Si", "Si", "Si", "Si", "Ge", "Ge", "Ge", "Ge", "Ge", "Si", "Si", "Si", "Si", "Si", "Ge", "Ge", "Ge", "Ge", "Ge", "Si", "Si", "Si", "Si", "Si", "Ge", "Ge", "Ge", "Ge", "Ge", "Si", "Si", "Si", "Si", "Si", "Ge", "Ge", "Ge", "Ge", "Ge", "Ge", "Ge", "Si", "Ge", "Ge", "Si", "Ge", "Si", "Si", "Si", "Si", "Ge", "Si", "Si", "Ge", "Ge", "Si", "Ge", "Ge", "Si", "Ge", "Si", "Ge", "Ge", "Si", "Si", "Ge", "Ge", "Si", "Ge", "Y", "Y", "Y", "Y", "Y", "Y", "Y", "Y", "C", "C", "C", "C", "C", "C", "C", "C", "C", "C", "C", "C", "C", "C", "C", "C", "Y", "Y", "Y", "Y", "Y", "Y", "Y", "Y", "C", "C", "C", "C", "C", "C", "C", "C", "C", "C", "C", "C", "C", "C", "C", "C", "Y", "Y", "Y", "Y", "Y", "Y", "Y", "Y", "C", "C", "C", "C", "C", "C", "C", "C", "C", "C", "C", "C", "C", "C", "C", "C"], "cartesian_positions_angstrom": [[-5.888, 9.026, -17.265], [-2.483, 10.431, -17.166], [0.462, 7.634, -17.104], [-2.966, 6.296, -17.115], [-0.067, 3.463, -17.061], [3.348, 4.784, -17.056], [-8.961, 11.695, -17.074], [-5.457, 12.988, -17.077], [-4.114, 4.113, -16.021], [-6.181, 14.99, -15.909], [-0.722, 5.518, -15.884], [-9.672, 13.699, -15.87], [-1.251, 1.266, -15.871], [-3.708, 8.336, -15.934], [-6.78, 10.833, -15.919], [-7.044, 7.557, -15.916], [-4.526, 5.197, -15.39], [-1.59, 2.376, -15.264], [-1.072, 6.606, -15.244], [-10.435, 10.532, -15.236], [1.776, 3.704, -15.216], [-7.18, 11.852, -15.216], [-4.172, 9.318, -15.212], [-3.797, 12.349, -15.091], [-8.193, 9.321, -14.412], [-1.777, 8.687, -14.321], [-5.246, 7.056, -14.263], [-2.248, 4.374, -14.208], [-7.77, 13.9, -14.184], [1.166, 5.71, -14.118], [0.605, 1.399, -14.108], [-5.179, 11.027, -13.833], [-5.78, 14.001, -11.931], [-0.1, 4.1, -11.926], [-1.998, 2.484, -11.9], [-9.73, 13.91, -11.875], [-7.829, 15.573, -11.878], [-4.041, 3.997, -11.87], [-5.909, 8.49, -11.799], [-3.709, 9.652, -11.778], [-7.764, 10.06, -11.76], [-2.021, 7.939, -11.701], [-5.807, 12.591, -9.906], [-5.86, 6.966, -9.888], [-3.992, 5.413, -9.885], [-3.882, 11.11, -9.871], [-0.02, 5.388, -9.861], [-9.78, 12.606, -9.822], [1.907, 6.861, -9.809], [-11.722, 11.162, -9.799], [-7.808, 11.254, -9.757], [-1.993, 6.732, -9.7], [-5.86, 8.328, -7.89], [-1.999, 2.736, -7.861], [-5.826, 13.91, -7.888], [-2.006, 8.256, -7.833], [-3.913, 9.733, -7.878], [-7.805, 15.279, -7.857], [-7.792, 9.765, -7.854], [-3.975, 4.108, -7.863], [-9.778, 13.896, -7.822], [-0.017, 4.112, -7.838], [-7.814, 11.108, -5.873], [-3.946, 5.521, -5.902], [-3.912, 11.093, -5.893], [-11.749, 11.099, -5.882], [-0.017, 5.53, -5.892], [-5.856, 12.505, -5.911], [-1.984, 6.906, -5.862], [-5.878, 6.948, -5.903], [-9.781, 12.482, -5.88], [1.949, 6.918, -5.884], [-5.881, 13.861, -3.921], [-1.96, 8.317, -3.921], [-5.881, 8.317, -3.921], [-9.802, 13.861, -3.921], [-1.96, 2.772, -3.921], [-7.841, 9.703, -3.921], [-3.921, 4.158, -3.921], [-3.921, 9.703, -3.921], [-7.841, 15.248, -3.921], [0.0, 4.158, -3.921], [-7.841, 11.089, -1.96], [-3.921, 5.545, -1.96], [-3.921, 11.089, -1.96], [0.0, 0.0, -1.96], [0.0, 5.545, -1.96], [-5.881, 12.475, -1.96], [-1.96, 6.931, -1.96], [-5.881, 6.931, -1.96], [-9.802, 12.475, -1.96], [1.96, 6.931, -1.96], [-5.881, 13.861, 0.0], [-1.96, 8.317, 0.0], [-5.881, 8.317, 0.0], [-9.802, 13.861, 0.0], [-1.96, 2.772, 0.0], [-7.841, 9.703, 0.0], [-3.921, 4.158, 0.0], [-3.921, 9.703, 0.0], [-7.841, 15.248, 0.0], [0.0, 4.158, 0.0], [-7.841, 11.089, 1.96], [-3.921, 5.545, 1.96], [-3.921, 11.089, 1.96], [-11.762, 11.089, 1.96], [0.0, 5.545, 1.96], [-5.881, 12.475, 1.96], [-1.96, 6.931, 1.96], [-5.881, 6.931, 1.96], [-9.802, 12.475, 1.96], [1.96, 6.931, 1.96], [-5.881, 13.861, 3.921], [-1.96, 8.317, 3.921], [-5.881, 8.317, 3.921], [1.96, 2.772, 3.921], [-1.96, 2.772, 3.921], [-7.841, 9.703, 3.921], [-3.921, 4.158, 3.921], [-3.921, 9.703, 3.921], [-7.841, 15.248, 3.921], [0.0, 4.158, 3.921], [-7.847, 11.097, 5.879], [-3.903, 5.562, 5.859], [-3.898, 11.11, 5.879], [-11.791, 11.062, 5.9], [-0.02, 5.51, 5.925], [-5.876, 12.48, 5.895], [-1.944, 6.949, 5.903], [-5.857, 6.955, 5.892], [-9.829, 12.453, 5.864], [1.937, 6.912, 5.886], [-3.896, 4.189, 7.811], [-7.832, 9.711, 7.835], [-5.841, 8.392, 7.829], [-7.891, 15.189, 7.856], [-3.864, 9.764, 7.861], [1.904, 2.717, 7.833], [-0.055, 4.11, 7.914], [-5.886, 13.864, 7.868], [-1.919, 8.336, 7.883], [-2.002, 2.699, 7.883], [-3.917, 5.683, 9.691], [-9.848, 12.299, 9.697], [-3.842, 11.23, 9.79], [-7.818, 11.036, 9.832], [-5.825, 7.119, 9.842], [-5.88, 12.506, 9.854], [-7.912, 16.49, 9.871], [1.887, 6.811, 9.844], [-1.916, 6.981, 9.884], [-0.064, 5.401, 9.967], [-3.896, 4.39, 11.616], [-2.23, 2.685, 11.77], [-9.877, 13.431, 11.795], [-3.79, 10.057, 11.825], [-5.734, 8.514, 11.868], [-1.882, 8.392, 11.885], [-7.849, 9.832, 11.913], [-7.922, 15.174, 11.903], [-5.812, 13.717, 11.955], [-0.096, 3.975, 11.974], [-7.218, 7.352, 14.113], [-0.757, 6.109, 14.142], [-6.626, 11.589, 14.14], [-10.007, 10.261, 14.168], [-1.112, 1.9, 14.254], [-3.78, 8.663, 14.264], [2.209, 3.372, 14.324], [-4.244, 4.476, 14.366], [-1.894, 3.873, 15.268], [-7.794, 9.34, 15.239], [1.498, 5.359, 15.272], [-4.972, 6.513, 15.28], [-7.293, 13.563, 15.252], [-4.434, 10.697, 15.282], [-10.686, 12.206, 15.311], [-1.498, 7.942, 15.365], [-2.287, 4.926, 15.941], [-8.113, 10.435, 15.89], [-4.764, 11.794, 15.91], [1.13, 6.41, 15.952], [-7.611, 14.649, 15.919], [-5.311, 7.588, 15.952], [0.711, 2.19, 15.981], [-1.874, 9.003, 16.043], [-0.043, 4.195, 17.112], [-5.415, 13.825, 17.089], [-5.947, 9.625, 17.117], [-2.555, 11.033, 17.146], [-3.034, 6.872, 17.163], [-8.81, 12.434, 17.099], [3.43, 5.555, 17.12], [0.423, 8.313, 17.2], [-1.209, 2.009, 18.421], [2.256, 3.381, 18.385], [-4.217, 4.765, 18.48], [-0.76, 6.155, 18.454], [-7.134, 7.505, 18.433], [-3.733, 8.9, 18.476], [-10.007, 10.295, 18.4], [-6.591, 11.664, 18.407], [-1.578, 3.074, 19.044], [1.883, 4.452, 18.994], [-4.572, 5.833, 19.101], [-1.115, 7.214, 19.092], [-7.445, 8.593, 19.043], [-4.049, 9.986, 19.087], [-10.346, 11.382, 19.0], [-6.916, 12.749, 19.017], [-7.616, 14.768, 20.249], [-8.119, 10.609, 20.272], [1.183, 6.448, 20.27], [0.71, 2.305, 20.24], [-1.811, 9.21, 20.34], [-2.302, 5.053, 20.324], [-4.718, 12.034, 20.315], [-5.244, 7.845, 20.335], [3.482, 5.718, 21.432], [-8.806, 12.618, 21.485], [0.456, 8.423, 21.57], [-0.042, 4.302, 21.484], [-2.494, 11.225, 21.579], [-3.024, 7.061, 21.58], [-5.401, 14.08, 21.542], [-5.918, 9.884, 21.561], [-0.771, 1.212, 22.127], [-9.156, 13.694, 22.098], [-3.833, 3.941, 22.194], [-0.417, 5.359, 22.108], [-6.743, 6.771, 22.175], [-3.361, 8.144, 22.188], [-9.673, 9.613, 22.161], [-6.221, 10.984, 22.153]]}, "structure_relaxed_in_r2scan": {"lattice_angstrom": [[3.921, 5.545, 0.0], [-11.762, 11.089, 0.0], [-3.987, 6.676, 40.529]], "species": ["Y", "Y", "Y", "Y", "Y", "Y", "Y", "Y", "C", "C", "C", "C", "C", "C", "C", "C", "C", "C", "C", "C", "C", "C", "C", "C", "Y", "Y", "Y", "Y", "Y", "Y", "Y", "Y", "Si", "Ge", "Si", "Si", "Ge", "Ge", "Si", "Ge", "Ge", "Si", "Ge", "Ge", "Si", "Si", "Si", "Ge", "Ge", "Si", "Si", "Ge", "Si", "Si", "Si", "Si", "Ge", "Ge", "Ge", "Ge", "Si", "Ge", "Si", "Si", "Si", "Si", "Si", "Ge", "Ge", "Ge", "Ge", "Ge", "Si", "Si", "Si", "Si", "Si", "Ge", "Ge", "Ge", "Ge", "Ge", "Si", "Si", "Si", "Si", "Si", "Ge", "Ge", "Ge", "Ge", "Ge", "Si", "Si", "Si", "Si", "Si", "Ge", "Ge", "Ge", "Ge", "Ge", "Si", "Si", "Si", "Si", "Si", "Ge", "Ge", "Ge", "Ge", "Ge", "Si", "Si", "Si", "Si", "Si", "Ge", "Ge", "Ge", "Ge", "Ge", "Si", "Si", "Si", "Si", "Si", "Ge", "Ge", "Ge", "Ge", "Ge", "Ge", "Ge", "Si", "Ge", "Ge", "Si", "Ge", "Si", "Si", "Si", "Si", "Ge", "Si", "Si", "Ge", "Ge", "Si", "Ge", "Ge", "Si", "Ge", "Si", "Ge", "Ge", "Si", "Si", "Ge", "Ge", "Si", "Ge", "Y", "Y", "Y", "Y", "Y", "Y", "Y", "Y", "C", "C", "C", "C", "C", "C", "C", "C", "C", "C", "C", "C", "C", "C", "C", "C", "Y", "Y", "Y", "Y", "Y", "Y", "Y", "Y", "C", "C", "C", "C", "C", "C", "C", "C", "C", "C", "C", "C", "C", "C", "C", "C", "Y", "Y", "Y", "Y", "Y", "Y", "Y", "Y", "C", "C", "C", "C", "C", "C", "C", "C", "C", "C", "C", "C", "C", "C", "C", "C"], "cartesian_positions_angstrom": [[-5.891, 9.034, -17.26], [-2.501, 10.489, -17.136], [0.473, 7.648, -17.094], [-2.945, 6.287, -17.1], [-0.052, 3.49, -17.067], [3.356, 4.779, -17.055], [-8.926, 11.706, -17.06], [-5.429, 13.001, -17.056], [-4.089, 4.114, -16.003], [-6.205, 15.011, -15.846], [-0.721, 5.526, -15.848], [-9.666, 13.697, -15.852], [-1.259, 1.266, -15.855], [-3.67, 8.346, -15.946], [-6.796, 10.815, -15.89], [-7.047, 7.55, -15.95], [-4.496, 5.2, -15.387], [-1.564, 2.387, -15.268], [-1.049, 6.63, -15.229], [-10.468, 10.551, -15.202], [1.794, 3.709, -15.217], [-7.178, 11.852, -15.214], [-4.14, 9.32, -15.231], [-3.792, 12.327, -15.119], [-8.154, 9.263, -14.363], [-1.773, 8.712, -14.273], [-5.283, 7.084, -14.279], [-2.233, 4.374, -14.137], [-7.791, 13.841, -14.123], [1.178, 5.692, -14.059], [0.573, 1.416, -14.012], [-5.159, 11.029, -13.817], [-5.794, 14.026, -11.908], [-0.112, 4.095, -11.907], [-1.988, 2.453, -11.889], [-9.736, 13.929, -11.848], [-7.857, 15.593, -11.869], [-4.033, 3.969, -11.848], [-5.974, 8.478, -11.841], [-3.751, 9.609, -11.77], [-7.777, 10.085, -11.733], [-2.041, 7.933, -11.66], [-5.812, 12.589, -9.898], [-5.875, 6.966, -9.895], [-4.003, 5.415, -9.876], [-3.882, 11.102, -9.873], [-0.022, 5.386, -9.828], [-9.79, 12.611, -9.799], [1.904, 6.854, -9.785], [-11.725, 11.164, -9.773], [-7.817, 11.27, -9.729], [-1.999, 6.71, -9.678], [-5.864, 8.326, -7.897], [-2.005, 2.743, -7.849], [-5.825, 13.908, -7.877], [-2.005, 8.255, -7.829], [-3.915, 9.726, -7.882], [-7.806, 15.269, -7.846], [-7.797, 9.763, -7.85], [-3.984, 4.111, -7.86], [-9.783, 13.898, -7.805], [-0.019, 4.107, -7.819], [-7.814, 11.102, -5.871], [-3.95, 5.521, -5.898], [-3.91, 11.088, -5.894], [-11.75, 11.099, -5.88], [-0.024, 5.534, -5.885], [-5.856, 12.5, -5.908], [-1.99, 6.911, -5.86], [-5.882, 6.95, -5.906], [-9.78, 12.479, -5.875], [1.946, 6.918, -5.882], [-5.881, 13.861, -3.921], [-1.96, 8.317, -3.921], [-5.881, 8.317, -3.921], [-9.802, 13.861, -3.921], [-1.96, 2.772, -3.921], [-7.841, 9.703, -3.921], [-3.921, 4.158, -3.921], [-3.921, 9.703, -3.921], [-7.841, 15.248, -3.921], [0.0, 4.158, -3.921], [-7.841, 11.089, -1.96], [-3.921, 5.545, -1.96], [-3.921, 11.089, -1.96], [0.0, 0.0, -1.96], [0.0, 5.545, -1.96], [-5.881, 12.475, -1.96], [-1.96, 6.931, -1.96], [-5.881, 6.931, -1.96], [-9.802, 12.475, -1.96], [1.96, 6.931, -1.96], [-5.881, 13.861, 0.0], [-1.96, 8.317, 0.0], [-5.881, 8.317, 0.0], [-9.802, 13.861, 0.0], [-1.96, 2.772, 0.0], [-7.841, 9.703, 0.0], [-3.921, 4.158, 0.0], [-3.921, 9.703, 0.0], [-7.841, 15.248, 0.0], [0.0, 4.158, 0.0], [-7.841, 11.089, 1.96], [-3.921, 5.545, 1.96], [-3.921, 11.089, 1.96], [-11.762, 11.089, 1.96], [0.0, 5.545, 1.96], [-5.881, 12.475, 1.96], [-1.96, 6.931, 1.96], [-5.881, 6.931, 1.96], [-9.802, 12.475, 1.96], [1.96, 6.931, 1.96], [-5.881, 13.861, 3.921], [-1.96, 8.317, 3.921], [-5.881, 8.317, 3.921], [1.96, 2.772, 3.921], [-1.96, 2.772, 3.921], [-7.841, 9.703, 3.921], [-3.921, 4.158, 3.921], [-3.921, 9.703, 3.921], [-7.841, 15.248, 3.921], [0.0, 4.158, 3.921], [-7.849, 11.096, 5.878], [-3.898, 5.558, 5.857], [-3.892, 11.11, 5.878], [-11.79, 11.064, 5.895], [-0.018, 5.511, 5.921], [-5.875, 12.477, 5.893], [-1.944, 6.952, 5.905], [-5.851, 6.955, 5.888], [-9.829, 12.456, 5.862], [1.936, 6.914, 5.883], [-3.889, 4.2, 7.813], [-7.83, 9.703, 7.827], [-5.839, 8.39, 7.822], [-7.889, 15.192, 7.847], [-3.863, 9.761, 7.856], [1.914, 2.72, 7.826], [-0.051, 4.104, 7.908], [-5.888, 13.867, 7.86], [-1.908, 8.348, 7.882], [-1.999, 2.701, 7.877], [-3.9, 5.708, 9.677], [-9.845, 12.295, 9.683], [-3.837, 11.241, 9.771], [-7.818, 11.034, 9.814], [-5.819, 7.129, 9.834], [-5.882, 12.5, 9.841], [-7.907, 16.493, 9.854], [1.892, 6.816, 9.841], [-1.895, 6.998, 9.883], [-0.051, 5.407, 9.944], [-3.859, 4.43, 11.608], [-2.244, 2.683, 11.767], [-9.888, 13.419, 11.791], [-3.781, 10.089, 11.822], [-5.715, 8.517, 11.867], [-1.861, 8.436, 11.894], [-7.838, 9.824, 11.904], [-7.893, 15.176, 11.896], [-5.786, 13.714, 11.951], [-0.077, 3.985, 11.991], [-7.233, 7.41, 14.066], [-0.754, 6.151, 14.072], [-6.608, 11.589, 14.106], [-9.96, 10.298, 14.117], [-1.054, 1.931, 14.198], [-3.796, 8.652, 14.218], [2.252, 3.415, 14.281], [-4.248, 4.436, 14.324], [-1.886, 3.865, 15.275], [-7.796, 9.347, 15.269], [1.527, 5.402, 15.262], [-4.97, 6.474, 15.294], [-7.274, 13.562, 15.253], [-4.448, 10.683, 15.293], [-10.655, 12.219, 15.316], [-1.514, 7.947, 15.364], [-2.264, 4.931, 15.92], [-8.102, 10.459, 15.892], [-4.737, 11.796, 15.902], [1.124, 6.427, 15.944], [-7.575, 14.662, 15.898], [-5.322, 7.566, 15.927], [0.739, 2.216, 15.96], [-1.887, 8.99, 16.066], [-0.034, 4.203, 17.117], [-5.413, 13.84, 17.094], [-5.968, 9.591, 17.125], [-2.556, 11.038, 17.153], [-3.053, 6.871, 17.152], [-8.802, 12.444, 17.089], [3.463, 5.565, 17.121], [0.4, 8.31, 17.223], [-1.222, 2.003, 18.401], [2.257, 3.386, 18.369], [-4.218, 4.756, 18.478], [-0.772, 6.15, 18.445], [-7.129, 7.49, 18.438], [-3.745, 8.882, 18.467], [-9.998, 10.295, 18.39], [-6.586, 11.649, 18.388], [-1.582, 3.069, 19.03], [1.874, 4.451, 18.981], [-4.572, 5.825, 19.101], [-1.132, 7.206, 19.085], [-7.46, 8.577, 19.051], [-4.061, 9.964, 19.087], [-10.344, 11.385, 18.987], [-6.912, 12.736, 18.999], [-7.623, 14.774, 20.23], [-8.118, 10.611, 20.247], [1.169, 6.44, 20.286], [0.686, 2.3, 20.234], [-1.831, 9.206, 20.353], [-2.313, 5.043, 20.335], [-4.722, 12.025, 20.295], [-5.265, 7.819, 20.335], [3.456, 5.703, 21.41], [-8.812, 12.612, 21.458], [0.421, 8.41, 21.553], [-0.058, 4.305, 21.461], [-2.506, 11.219, 21.566], [-3.046, 7.051, 21.584], [-5.433, 14.08, 21.555], [-5.923, 9.872, 21.545], [-0.795, 1.198, 22.11], [-9.161, 13.689, 22.068], [-3.859, 3.926, 22.191], [-0.431, 5.357, 22.096], [-6.769, 6.761, 22.173], [-3.389, 8.128, 22.206], [-9.691, 9.623, 22.16], [-6.244, 10.966, 22.141]]}}, {"contact_face": "(112)", "contact_strains_percent": [6.7, -2.9], "area_angstrom2": 43.5, "formula": "C22Ge27Si28Y16", "electron_barrier_eV": 0.5, "hole_barrier_eV": 0.53, "interface_energy_J_per_m2": -0.1, "rough_electron_barriers_at_the_semiconductors_upper_and_lower_faces_from_the_field_in_its_middle_eV": [0.61, 0.4], "k_mesh": [4, 4, 1], "largest_force_eV_per_angstrom": 0.052, "relaxation_settled": true, "thickest_mixed_layer_angstrom": 2.1, "contact_atoms": 38, "contact_atoms_over_3.6_angstrom_from_the_semiconductors": 26, "structure_from_the_learned_potential": {"lattice_angstrom": [[3.921, 5.545, 0.0], [-3.921, 5.545, 0.0], [-0.384, 0.995, 40.599]], "species": ["C", "C", "Y", "C", "Y", "C", "Y", "C", "C", "Y", "Si", "Si", "Y", "Ge", "Ge", "Y", "Ge", "Ge", "Si", "Si", "Si", "Ge", "Si", "Ge", "Si", "Si", "Ge", "Ge", "Si", "Si", "Ge", "Ge", "Si", "Si", "Ge", "Ge", "Si", "Si", "Ge", "Ge", "Si", "Si", "Ge", "Ge", "Si", "Si", "Ge", "Ge", "Si", "Si", "Ge", "Ge", "Ge", "Si", "Si", "Ge", "Si", "Ge", "Ge", "Si", "Ge", "Si", "Si", "Ge", "Si", "Si", "Ge", "Y", "Y", "C", "C", "C", "Y", "Y", "C", "C", "C", "Y", "Y", "C", "C", "C", "C", "Y", "Y", "C", "C", "C", "C", "Y", "Y", "C", "C"], "cartesian_positions_angstrom": [[-0.681, 8.795, -16.86], [-1.191, 3.841, -16.442], [-1.228, 6.209, -16.328], [-1.21, 2.563, -16.385], [2.687, 5.779, -16.193], [-1.685, 8.788, -15.991], [0.688, 8.717, -14.778], [-3.015, 5.923, -14.697], [0.391, 6.279, -14.626], [0.461, 3.038, -14.579], [3.759, 5.726, -13.269], [1.509, 6.157, -13.211], [-1.271, 5.957, -12.793], [-1.364, 2.786, -12.054], [0.356, 9.53, -11.699], [1.472, 4.01, -11.149], [-2.108, 7.001, -9.889], [2.032, 6.988, -9.894], [-0.123, 5.757, -9.821], [0.019, 10.977, -9.746], [-2.006, 8.316, -7.87], [0.005, 4.247, -7.884], [-1.895, 2.766, -7.874], [0.01, 9.621, -7.792], [-3.918, 5.525, -5.876], [0.004, 5.57, -5.885], [-1.976, 6.933, -5.89], [1.983, 6.934, -5.896], [-1.96, 8.317, -3.921], [-1.96, 2.772, -3.921], [0.0, 9.703, -3.921], [0.0, 4.158, -3.921], [0.0, 0.0, -1.96], [0.0, 5.545, -1.96], [-1.96, 6.931, -1.96], [1.96, 6.931, -1.96], [-1.96, 8.317, 0.0], [-1.96, 2.772, 0.0], [0.0, 9.703, 0.0], [0.0, 4.158, 0.0], [-3.921, 5.545, 1.96], [0.0, 5.545, 1.96], [-1.96, 6.931, 1.96], [1.96, 6.931, 1.96], [1.96, 2.772, 3.921], [-1.96, 2.772, 3.921], [0.0, 9.703, 3.921], [0.0, 4.158, 3.921], [-3.924, 5.55, 5.871], [-0.004, 5.534, 5.905], [-1.96, 6.931, 5.884], [1.956, 6.929, 5.885], [-0.003, 9.71, 7.823], [1.948, 8.315, 7.848], [-1.959, 8.317, 7.848], [-0.006, 4.154, 7.892], [-0.004, 11.108, 9.773], [1.927, 6.906, 9.791], [-1.941, 6.917, 9.799], [-0.014, 5.489, 9.912], [-0.003, 9.718, 11.716], [-1.992, 8.313, 11.752], [1.986, 8.242, 11.783], [0.006, 4.211, 11.952], [-0.082, 0.514, 13.291], [1.734, 6.964, 13.749], [-1.867, 7.035, 13.768], [-1.836, 4.242, 14.358], [1.833, 4.247, 14.532], [0.295, 9.758, 15.811], [-0.156, 3.6, 16.156], [-0.157, 4.895, 16.165], [-0.186, 1.275, 16.191], [-0.153, 7.222, 16.186], [-0.736, 9.787, 16.636], [-1.994, 6.982, 17.715], [1.904, 7.057, 17.744], [1.381, 4.252, 18.12], [-2.536, 4.243, 18.152], [0.982, 1.391, 18.593], [0.952, 7.089, 18.617], [-0.468, 4.246, 19.718], [-0.404, 9.786, 19.761], [-0.92, 7.07, 20.168], [-0.892, 1.394, 20.132], [-1.331, 4.247, 20.663], [2.526, 4.226, 20.596], [-2.831, 7.083, 21.772], [1.181, 6.932, 21.743], [0.762, 4.232, 22.225], [0.716, 9.76, 22.225], [0.14, 1.491, 22.629], [0.24, 6.936, 22.605]]}, "structure_relaxed_in_r2scan": {"lattice_angstrom": [[3.921, 5.545, 0.0], [-3.921, 5.545, 0.0], [-0.391, 1.079, 40.507]], "species": ["C", "C", "Y", "C", "Y", "C", "Y", "C", "C", "Y", "Si", "Si", "Y", "Ge", "Ge", "Y", "Ge", "Ge", "Si", "Si", "Si", "Ge", "Si", "Ge", "Si", "Si", "Ge", "Ge", "Si", "Si", "Ge", "Ge", "Si", "Si", "Ge", "Ge", "Si", "Si", "Ge", "Ge", "Si", "Si", "Ge", "Ge", "Si", "Si", "Ge", "Ge", "Si", "Si", "Ge", "Ge", "Ge", "Si", "Si", "Ge", "Si", "Ge", "Ge", "Si", "Ge", "Si", "Si", "Ge", "Si", "Si", "Ge", "Y", "Y", "C", "C", "C", "Y", "Y", "C", "C", "C", "Y", "Y", "C", "C", "C", "C", "Y", "Y", "C", "C", "C", "C", "Y", "Y", "C", "C"], "cartesian_positions_angstrom": [[-0.714, 8.702, -16.798], [-1.186, 3.783, -16.389], [-1.237, 6.103, -16.276], [-1.281, 2.495, -16.315], [2.653, 5.748, -16.171], [-1.726, 8.735, -15.958], [0.655, 8.699, -14.724], [-3.068, 5.756, -14.718], [0.391, 6.216, -14.578], [0.366, 2.971, -14.557], [3.774, 5.749, -13.225], [1.512, 6.164, -13.169], [-1.269, 5.87, -12.76], [-1.336, 2.79, -12.032], [0.423, 9.56, -11.648], [1.578, 4.046, -11.111], [-2.073, 7.022, -9.869], [2.01, 7.005, -9.885], [-0.128, 5.728, -9.834], [0.036, 11.039, -9.728], [-1.994, 8.319, -7.843], [0.017, 4.256, -7.877], [-1.902, 2.799, -7.865], [0.001, 9.659, -7.798], [-3.922, 5.532, -5.868], [0.007, 5.572, -5.88], [-1.974, 6.935, -5.881], [1.98, 6.948, -5.898], [-1.96, 8.317, -3.921], [-1.96, 2.772, -3.921], [0.0, 9.703, -3.921], [0.0, 4.158, -3.921], [0.0, 0.0, -1.96], [0.0, 5.545, -1.96], [-1.96, 6.931, -1.96], [1.96, 6.931, -1.96], [-1.96, 8.317, 0.0], [-1.96, 2.772, 0.0], [0.0, 9.703, 0.0], [0.0, 4.158, 0.0], [-3.921, 5.545, 1.96], [0.0, 5.545, 1.96], [-1.96, 6.931, 1.96], [1.96, 6.931, 1.96], [1.96, 2.772, 3.921], [-1.96, 2.772, 3.921], [0.0, 9.703, 3.921], [0.0, 4.158, 3.921], [-3.921, 5.546, 5.874], [-0.002, 5.525, 5.901], [-1.955, 6.93, 5.88], [1.953, 6.929, 5.883], [-0.0, 9.708, 7.824], [1.951, 8.308, 7.845], [-1.953, 8.308, 7.84], [-0.001, 4.141, 7.876], [0.003, 11.11, 9.771], [1.92, 6.896, 9.786], [-1.922, 6.903, 9.781], [-0.006, 5.471, 9.876], [0.009, 9.705, 11.709], [-1.996, 8.303, 11.718], [2.013, 8.248, 11.759], [0.026, 4.21, 11.926], [-0.062, 0.512, 13.235], [1.77, 6.963, 13.723], [-1.882, 7.042, 13.75], [-1.809, 4.248, 14.317], [1.866, 4.274, 14.463], [0.317, 9.763, 15.788], [-0.17, 3.62, 16.159], [-0.152, 4.917, 16.14], [-0.168, 1.305, 16.146], [-0.155, 7.232, 16.136], [-0.72, 9.816, 16.599], [-2.003, 7.013, 17.703], [1.912, 7.085, 17.72], [1.381, 4.256, 18.042], [-2.548, 4.259, 18.073], [0.982, 1.374, 18.581], [0.962, 7.104, 18.586], [-0.486, 4.24, 19.676], [-0.402, 9.774, 19.748], [-0.928, 7.114, 20.142], [-0.912, 1.35, 20.114], [-1.324, 4.239, 20.631], [2.519, 4.238, 20.569], [-2.834, 7.094, 21.732], [1.158, 6.929, 21.702], [0.748, 4.257, 22.222], [0.726, 9.766, 22.238], [0.116, 1.521, 22.56], [0.199, 6.966, 22.54]]}}], "notes_on_the_results": {"notes": ["at hole barriers under 0.13 eV the Fermi level is inside r²SCAN's own valence band, whose holes may hold the barrier up", "in 1 of its 2 cells the two crystals have mixed, so the interface isn't abrupt: the barrier there is that of the mixed layer found, and not of the contact's own crystal and face, and the interface energy includes the heat of that reaction, as far as this thin cell and short search let it go", "the search could add or remove atoms at the chemical potentials given, as if from a reservoir, and the interface energy includes what that gained; had the two crystals been their only source, with pure elements left over, the same cells would give 0.53 J/m², or less if those elements reacted in turn"]}, "run_times": ["structure search with the learned potential PET-MAD, 8 runs (93 to 277 atoms): 490 to 1,213 s each on 16 vCPUs (AMD EPYC, Intel Xeon).", "r²SCAN relaxation in our DFT code, 2 runs (93 to 234 atoms): 93 to 276 s each on 16 vCPUs (AMD EPYC).", "r²SCAN single point in our DFT code (234 atoms): 166 s on 60 vCPUs (AMD EPYC).", "r²SCAN single point in our DFT code (93 atoms): 54 s on 16 vCPUs (AMD EPYC)."]}